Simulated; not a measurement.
{"formula": "MoTe2", "space_group": "P6_3/mmc", "property": "Raman spectrum", "method": {"name": "harmonic modes at Γ, from force constants by displacements in r²SCAN+rVV10, and Born charges and Raman tensors by perturbation theory in r²SCAN, with Placzek's formula for a powder's areas at 532 nm and 300 K, off resonance", "program": "The DFT code, with our own scripts for the modes, their symmetries and their areas", "known_error": "In our tests on 40 insulators, half of 110 measured Raman lines were met within 1.4%, and nine in ten within 7%; the line of largest area was the one that is measured strongest in 8 of 10 crystals (whose spectra we took from memory), and no efficiency was set against a measured one."}, "notes": ["Strongest means of largest area. Widths aren't calculated, and a narrow line may stand taller.", "The values leave out spin–orbit coupling.", "The remaining notes are on the crystal's structure and ground state.", "Without spin–orbit coupling, a narrow gap in r²SCAN+rVV10 of a compound of Sb, Te, Hg or Tl can be too wide as well as too narrow."], "caution": "Some of these results are doubtful; see the notes after them.", "values": {"lines_allowed_by_symmetry": 4, "strongest_line_cm-1": 178, "strongest_line_percent_of_area": 95, "strongest_line_efficiency_1e-9_per_cm_per_sr": 9600, "total_efficiency_1e-9_per_cm_per_sr": 10000, "lines": [{"frequency_cm-1": 24, "symmetry": "E2g", "area_percent_of_strongest": null, "kinetic_energy_and_motion": "Te 73%, Mo 27%"}, {"frequency_cm-1": 120, "symmetry": "E1g", "area_percent_of_strongest": 2, "kinetic_energy_and_motion": "Te 100%"}, {"frequency_cm-1": 178, "symmetry": "A1g", "area_percent_of_strongest": 100, "kinetic_energy_and_motion": "Te 100%"}, {"frequency_cm-1": 238, "symmetry": "E2g", "area_percent_of_strongest": 3, "kinetic_energy_and_motion": "Mo 73%, Te 27%; stretches Mo–Te"}], "optical_modes_by_where_symmetry_allows_them": {"Raman": "A1g + E1g + 2E2g", "infrared": "A2u + E1u", "neither Raman nor infrared": "2B1g + B2u + E2u"}, "mean_electronic_permittivity": 15.46}, "measured": ["The measured highest Raman-active phonon that isn't an LO mode is about 290 cm⁻¹, at room temperature, by Raman scattering, on thick flakes (Froehlicher et al., arXiv:1509.02823, 2015).", "A measured frequency includes anharmonicity, which a harmonic one leaves out, and a mode that the measurement doesn't see can lie higher.", "Measured: electronic permittivity 20.3 (2H, in the basal plane, infrared reflectivity).", "Measured: electronic permittivity 8.4 (2H, along c, 77 K, derived from reflectance at 1.6 um, liquid-nitrogen temperature)."], "structure": {"cell": {"a": 3.542, "c": 14.18}, "sites": [["Mo", "2c", "1/3", "2/3", 0.25], ["Te", "4f", "1/3", "2/3", 0.6234]], "relaxed_in": "r²SCAN+rVV10", "starting_structure": "a measured one from the Crystallography Open Database"}, "ground_state": {"method": "r²SCAN+rVV10", "program": "dft", "energy_above_hull_meV_per_atom": 0, "magnetic_order": "none"}, "notes_on_the_results": {"notes": ["Its lines under 50 cm⁻¹ aren't counted among the strongest, in the shares or in the efficiencies. They lie close to the laser's own line, and their areas go nearly as the inverse square of an unsure frequency. As calculated, and in percent of the strongest line above 50 cm⁻¹, the area is 10 at 24 cm⁻¹.", "This crystal's measured lines, matched by symmetry and order, are from Caramazza et al. (arXiv:1612.06218; at 300 K).", "With a least direct gap of only 1.08 eV in r²SCAN+rVV10, the Raman strengths are rough, and in our test a gap of 1.2 eV gave ZnO the wrong strongest line. They grow fast as a gap narrows, so any error in the gap shows in them, and a laser of 2.33 eV that is near the real gap, or above it, gives other strengths, by resonance.", "A separate calculation of its harmonic spectrum, by frozen waves, found no imaginary mode at its own wavevectors."]}, "run_times": {"this_property": ["r²SCAN+rVV10 finite-difference Γ-point phonons with their ground state (6 atoms, 243 k-points): 66 s on 16 vCPUs (AMD EPYC).", "r²SCAN DFPT permittivity and Born charges with their ground state (6 atoms, 243 k-points, 400-point k-mesh for the field's response in a reduced basis): 2.0 min on 16 vCPUs (AMD EPYC).", "r²SCAN DFPT Raman tensors and χ⁽²⁾ with their ground state (6 atoms, 98 k-points, 1,176-point k-mesh for the field's response in a reduced basis): 15 min on 16 vCPUs (AMD EPYC).", "Together these used 4.8 vCPU-hours."]}}